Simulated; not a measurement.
{"formula": "AgInTiS3", "space_group": "Cmcm", "property": "surface energy and work function", "of": {"face": "(0 1 0)", "termination": "Ag, with In at 0.47 Å beneath it as cut"}, "method": {"name": "r²SCAN on a slab", "program": "dft", "known_error": "In our r²SCAN tests, work functions were 0.2 eV too low on average and up to 0.7 (37 faces of 16 crystals), and five elements' mean surface energies within 21% of measurement; compounds' are untested."}, "notes": ["The surface stress is rough: in our test on one face of a metal, it went from 0.8 to 1.9 N/m with the mesh and the thickness.", "The cut breaks 11.8 Ag–In (2.81 Å) bonds per nm², for the two new faces together.", "The slab is bare and stoichiometric. A learned potential (PET-OMat) chose its cut and starting positions, from which r²SCAN relaxed it. A reconstruction may have been missed, and no other thickness was tried.", "The remaining notes are on the crystal's structure and ground state.", "r²SCAN puts Cu's and Ag's filled d levels too high, so such a compound's gap is typically 0.6 to 1.1 eV too narrow, and can close."], "structure": {"cell": {"a": 3.495, "b": 15.284, "c": 9.709}, "sites": [["Ag", "4c", 0, 0.3066, 0.25], ["In", "4c", 0, 0.6625, 0.25], ["Ti", "4a", 0, 0, 0], ["S", "4c", 0, 0.0356, 0.25], ["S", "8f", 0, 0.3915, 0.0318]], "relaxed_in": "r²SCAN", "starting_structure": "a calculated one from the Open Quantum Materials Database", "slab": {"atoms": 24, "thickness_A": 15.3, "surface_cell": {"a": 3.49, "b": 9.71, "gamma": 90.0}}}, "values": {"surface_energy_J_per_m2": 0.42, "work_function_eV": 4.39, "tensile_surface_stress_averaged_over_directions_N_per_m": -1.0, "outer_atoms_move_out_from_slab_middle_A": {"Ag": -0.71}}, "ground_state": {"method": "r²SCAN", "program": "dft", "energy_above_hull_meV_per_atom": 97, "magnetic_order": "none"}, "run_times": {"this_property": ["The learned potential PET-OMat, first guess at the structure, which DFT may not use (12 atoms): 8 s on 4 vCPUs (AMD EPYC).", "The learned potential PET-OMat, screening and relaxations of candidate slabs, 3 runs (at most 128 atoms): from 60 s (1 face) to 9.3 min (14 faces) on 16 vCPUs (AMD EPYC), summing to 12 min.", "r²SCAN relaxation in a fixed cell, 3 runs (cell with vacuum): from 32 s (24 atoms, 44 k-points, 5 steps) to 3.8 min (48 atoms, 33 k-points, 14 steps) on 16 vCPUs (Intel Xeon), summing to 5.2 min.", "r²SCAN single point, 6 runs: from 12 s (12 atoms, 768 k-points) to 3.0 min (48 atoms, 64 k-points, cell with vacuum) on 16 vCPUs, summing to 6.0 min.", "r²SCAN single point with band energies (48 atoms, 64 k-points, bands at 23 k-points, cell with vacuum): 2.8 min on 16 vCPUs (Intel Xeon).", "Together these used 7.0 vCPU-hours.", "These runs were for 3 cuts of its faces together."]}}